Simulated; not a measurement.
{"material": "amorphous Al₅₅B₂₆Si₁₉ oxynitride with 5% N", "nominal_atomic_percent": {"Al": 21.52, "B": 10.17, "N": 3.04, "O": 57.83, "Si": 7.43}, "how_its_cells_were_made": "The learned potential PET-MAD-S 1.6 cooled 6 melts of about 98 atoms (starting temperature 3200 to 4200 K) at 87 to 110 K/ps, with its pressure corrected to DFT's, to 45% of their starting temperature, and then to 300 K in a few ps. VASP, in r²SCAN+rVV10 without spin, then relaxed each glass's atoms and volume at 0 K. Springs kept the hot anions from pairing. So fast a quench leaves more disorder than a real glass has, and the composition may really crystallise or unmix.", "cell": "Number 1 of 6. One cell's values scatter about the glass's.", "atoms_in_the_cell": {"Al": 21, "B": 10, "N": 3, "O": 56, "Si": 7}, "structure": {"method": "A learned potential's quench, last relaxed in r²SCAN+rVV10 by our DFT code.", "cubic_cell_side_angstrom": 10.37, "positions_angstrom": {"Al": [[0.53, 9.01, 6.42], [2.69, 9.76, 1.69], [8.23, 10.35, 2.47], [7.54, 7.84, 4.12], [4.18, 4.0, 0.49], [9.3, 6.42, 6.79], [0.65, 0.98, 1.11], [5.12, 3.94, 5.17], [6.08, 2.7, 9.42], [1.72, 6.73, 3.1], [8.24, 0.48, 5.55], [4.85, 6.35, 7.13], [5.95, 9.55, 6.21], [9.68, 5.51, 2.44], [6.43, 5.05, 2.63], [9.5, 10.31, 8.38], [7.46, 5.13, 5.6], [2.65, 6.38, 9.49], [8.53, 2.89, 4.13], [9.83, 3.19, 6.92], [2.26, 6.74, 6.26]], "B": [[7.84, 8.8, 10.1], [1.94, 4.13, 2.1], [5.27, 2.33, 1.64], [7.85, 6.51, 1.07], [6.0, 1.81, 6.74], [5.51, 5.74, 10.1], [1.38, 0.31, 4.98], [2.12, 1.96, 3.28], [6.11, 7.87, 8.56], [5.48, 0.06, 1.95]], "N": [[9.02, 5.64, 0.7], [2.0, 3.37, 3.35], [0.55, 9.61, 4.58]], "O": [[10.18, 2.3, 0.49], [9.53, 3.99, 3.29], [8.89, 4.69, 6.5], [2.13, 1.3, 4.45], [1.62, 0.36, 6.38], [5.71, 6.59, 8.9], [5.83, 7.7, 3.85], [5.43, 3.68, 1.91], [6.75, 10.11, 1.63], [5.82, 2.38, 5.54], [5.5, 2.25, 7.9], [1.25, 5.34, 2.09], [4.03, 6.82, 5.59], [9.68, 1.73, 8.3], [5.69, 8.07, 7.24], [6.39, 5.95, 0.88], [2.67, 8.08, 9.84], [7.12, 4.09, 4.19], [8.06, 6.79, 5.5], [0.44, 7.18, 6.46], [0.95, 3.56, 6.11], [9.27, 9.84, 6.71], [1.82, 5.72, 4.78], [7.7, 2.51, 9.93], [9.69, 4.06, 8.87], [2.1, 1.15, 2.15], [4.36, 10.17, 5.93], [0.67, 9.35, 8.39], [7.99, 7.87, 0.69], [5.89, 5.1, 6.39], [4.04, 5.79, 0.14], [10.36, 7.12, 3.28], [2.58, 3.67, 1.01], [5.53, 4.35, 9.64], [8.7, 8.81, 3.21], [4.88, 2.16, 0.31], [6.83, 0.66, 6.79], [9.02, 6.59, 8.49], [2.39, 8.5, 6.52], [3.2, 10.18, 8.36], [1.02, 5.86, 9.57], [1.76, 10.32, 0.18], [3.47, 3.85, 5.57], [8.92, 2.2, 5.76], [4.38, 9.69, 1.72], [9.99, 10.29, 2.03], [7.82, 6.28, 2.68], [3.17, 6.15, 7.77], [8.74, 9.8, 9.84], [5.05, 5.25, 3.79], [3.39, 7.13, 3.03], [8.18, 1.19, 3.73], [1.52, 8.61, 2.32], [6.74, 8.81, 9.23], [7.24, 9.37, 5.07], [5.33, 1.36, 2.54]], "Si": [[2.06, 9.41, 9.24], [9.25, 2.67, 9.62], [0.03, 8.87, 3.1], [1.99, 4.05, 4.99], [3.05, 9.96, 6.77], [4.55, 6.8, 4.04], [9.79, 5.65, 9.58]]}}, "density": {"method": "The volume that VASP's r²SCAN+rVV10 gave after the learned potential's quench.", "known_error": "It was 4% from the measured density (root mean square) in 45 oxide glasses and dense films.", "g_per_cm3": 2.69}, "thermal_conductivity": {"method": "Calculated by the harmonic theory of Allen and Feldman, in r²SCAN+rVV10 without spin, by our plane-wave PAW DFT code. That relaxed the cell's atoms again at its volume, to 0.003 eV/Å, and found its force constants by perturbation theory, at 500 eV and Γ. They were interpolated to 4×4×4 wavevectors, with the long-ranged forces of the Born charges. A mode's diffusivity sums its couplings to the others by the heat flux, and we gave that sum's delta function a Gaussian's standard deviation of 1.7 meV, which is four spacings of the lower half of the modes. The modes have Bose–Einstein statistics, and the structure is frozen at every temperature. Anharmonicity, the long free paths of sound waves, any electrons' heat and a film's interfaces are left out.", "known_error": "It usually reads low, and it failed its check on films. For about 55 bulk oxide glasses at room temperature, it gave a median 0.8 of the measured value, and 0.65 to 1.1 for eight in ten. About a quarter of those were measured as diffusivities, which we multiplied by our own heat capacities. For 19 oxide and nitride films the median was 0.8 too, but that range was 0.5 to 1.6, and it predicted the changes between one laboratory's films no better than assuming none. In–Zn and In–Ga–Zn oxides read 0.45 to 0.75, and no oxide of Hf or Zr could be checked. Other temperatures are nearly unchecked, and the cold values can be much lower still, as Si₃N₄'s was at 100 K.", "at_300_k_w_per_m_k": 1.08, "along_x_y_and_z_at_300_k_w_per_m_k": [1.17, 1.07, 0.991], "by_temperature_w_per_m_k": {"100 K": 0.447, "150 K": 0.676, "200 K": 0.85, "250 K": 0.98, "300 K": 1.08, "400 K": 1.21, "500 K": 1.28, "600 K": 1.33}}, "dielectric_response": {"method": "Perturbation theory in r²SCAN+rVV10 by our DFT code, on a shifted 2×2×2 mesh, with the ions' part from the harmonic modes at Γ. One soft mode can dominate that part in a cell.", "known_error": "These weren't themselves checked against measurements. In 356 oxide cells both constants were a median 2% above those of a method in VASP, whose static constant erred by about 25% against measured oxides. That one was 1.6 to 1.8 times too high for five of nine films with much La or Zr, and only 0.4 to 0.6 of the four highest measured constants, those of Nb₂O₅, SrTa₂O₆, LaLuO₃ and a bismuth borate.", "electronic_dielectric_constant": 2.61, "static_dielectric_constant": 6.66, "mean_born_charges_e": {"Al": 2.76, "B": 2.23, "N": -1.98, "O": -1.72, "Si": 3.15}}, "run_times": ["r²SCAN+rVV10 relaxation, perturbation theory with a field and Allen–Feldman sums in our DFT code (97 atoms): 362 s on 16 vCPUs (AMD EPYC)."]}